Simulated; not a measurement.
{"material": "amorphous C₄₆Si₂₄H₁₉N₁₁ at 2.777 g/cm³", "nominal_atomic_percent": {"C": 46.0, "H": 19.0, "N": 11.0, "Si": 24.0}, "how_its_cells_were_made": "Learned potentials (NEPs) cooled 6 melts of about 113 atoms (starting temperature 4000 K) at 8.8 to 35 K/ps, at the stated density. Of several coolings of each, the amorphous one of lowest energy was annealed by the learned potential PET-MAD. The amorphous ones were 6 from NEP89. VASP, in r²SCAN+rVV10 without spin, then relaxed each glass's atoms at 0 K. Springs hindered gas molecules from forming while it was hot. The density is an input. So fast a quench leaves far more dangling bonds than a real film has, and the composition may really crystallise or unmix.", "cell": "Number 3 of 6. One cell's values scatter about the glass's.", "atoms_in_the_cell": {"C": 53, "H": 22, "N": 12, "Si": 28}, "structure": {"method": "A learned potential's quench, last relaxed in r²SCAN+rVV10 by our DFT code.", "cubic_cell_side_angstrom": 9.881, "positions_angstrom": {"C": [[4.97, 9.2, 2.03], [7.56, 5.32, 1.46], [8.12, 2.98, 2.24], [8.83, 4.91, 7.61], [6.16, 5.97, 6.56], [1.2, 6.08, 6.86], [7.11, 9.4, 4.25], [5.64, 1.67, 3.39], [5.71, 0.31, 1.15], [6.14, 7.44, 0.04], [0.83, 1.45, 2.15], [7.06, 3.83, 5.18], [7.09, 0.34, 8.35], [0.3, 1.84, 7.58], [7.31, 7.51, 2.7], [6.31, 1.37, 2.04], [7.2, 2.18, 1.46], [8.77, 2.3, 3.36], [6.89, 1.19, 6.1], [8.39, 9.3, 6.27], [0.39, 2.22, 0.98], [6.05, 0.56, 7.25], [8.08, 6.51, 2.2], [9.55, 4.98, 5.15], [8.53, 4.23, 1.85], [3.9, 5.47, 0.02], [8.23, 9.41, 7.69], [0.12, 4.54, 1.85], [9.31, 1.61, 0.26], [8.58, 9.07, 0.67], [7.8, 8.3, 3.74], [2.63, 5.22, 0.85], [8.99, 7.9, 4.35], [4.07, 7.82, 7.82], [0.21, 2.42, 6.16], [0.17, 4.98, 6.61], [8.43, 6.26, 8.27], [9.03, 8.07, 5.8], [6.02, 6.13, 5.07], [9.84, 1.41, 3.21], [1.62, 6.36, 0.82], [9.59, 0.16, 0.17], [9.45, 6.71, 2.33], [2.0, 3.95, 0.45], [0.82, 3.58, 0.96], [4.79, 6.26, 2.62], [0.27, 5.94, 1.3], [6.71, 5.0, 4.29], [4.14, 4.81, 8.53], [0.91, 3.71, 6.29], [7.57, 0.11, 5.4], [0.05, 7.36, 3.45], [4.54, 8.74, 5.05]], "H": [[1.58, 6.01, 7.89], [0.78, 1.79, 5.48], [3.34, 4.13, 8.24], [1.54, 6.78, 9.69], [9.12, 4.24, 8.43], [0.6, 4.46, 2.84], [7.64, 1.77, 6.64], [9.27, 6.81, 8.7], [1.31, 2.04, 7.95], [0.67, 9.84, 0.65], [0.24, 0.82, 4.07], [4.74, 5.13, 0.63], [2.57, 3.25, 9.75], [6.57, 7.03, 4.76], [9.57, 2.46, 8.22], [9.52, 5.93, 0.42], [8.77, 5.72, 5.07], [0.47, 5.27, 4.49], [8.57, 9.17, 1.75], [7.65, 5.44, 3.94], [1.94, 7.19, 1.43], [8.93, 8.06, 0.44]], "N": [[4.64, 2.27, 8.9], [1.73, 8.64, 5.3], [2.37, 8.97, 2.58], [3.12, 9.84, 9.74], [3.49, 3.8, 3.55], [2.74, 1.22, 4.35], [3.16, 0.55, 7.03], [1.18, 8.75, 7.95], [2.12, 3.88, 5.78], [4.53, 2.59, 5.91], [2.72, 6.38, 4.14], [3.52, 1.86, 1.66]], "Si": [[4.53, 6.95, 4.34], [1.74, 7.9, 3.77], [6.03, 4.81, 2.52], [7.04, 4.4, 6.95], [3.18, 2.79, 4.9], [4.44, 6.04, 7.2], [3.4, 8.72, 1.21], [7.06, 5.81, 9.57], [9.85, 0.07, 8.24], [3.25, 5.3, 2.73], [7.58, 2.09, 9.49], [5.74, 7.57, 1.84], [0.81, 7.86, 6.55], [4.53, 1.58, 7.33], [3.01, 9.76, 5.44], [2.64, 5.6, 5.81], [5.47, 8.69, 6.77], [8.78, 3.23, 4.89], [7.43, 7.39, 7.08], [2.84, 9.17, 8.18], [5.39, 9.75, 3.72], [4.6, 2.89, 2.53], [6.05, 2.38, 5.03], [2.42, 0.93, 2.66], [5.82, 3.75, 8.75], [4.34, 7.25, 9.58], [4.26, 1.2, 0.28], [6.86, 9.21, 9.88]]}}, "density": {"method": "It's an input.", "g_per_cm3": 2.78}, "pressure": {"method": "The static pressure at that density, in r²SCAN+rVV10 by our DFT code.", "known_error": "It was within 1.5 GPa of VASP's in 19 films. It depends on the quench, and isn't a prediction of a deposited film's stress.", "caution": "Some of these results are doubtful; see the notes after them.", "gpa": 11.4, "notes_on_the_results": {"caution": ["At this density the quenched network is strongly compressed, so the values below aren't those of a film that is free of stress."]}}, "thermal_conductivity": {"method": "Calculated by the harmonic theory of Allen and Feldman, in r²SCAN+rVV10 without spin, by our plane-wave PAW DFT code. That relaxed the cell's atoms again at its volume, to 0.003 eV/Å, and found its force constants by perturbation theory, at 500 eV and the k-point (¼, ¼, ¼). They were interpolated to 4×4×4 wavevectors, with the long-ranged forces of the Born charges. A mode's diffusivity sums its couplings to the others by the heat flux, and we gave that sum's delta function a Gaussian's standard deviation of 2.1 meV, which is four spacings of the lower half of the modes. The modes have Bose–Einstein statistics, and the structure is frozen at every temperature. Anharmonicity, the long free paths of sound waves, any electrons' heat and a film's interfaces are left out.", "known_error": "It failed its check, and can read far too low. For 17 films of silicon nitride, silicon and carbon at room temperature, it gave a median 0.7 of the measured value, and 0.4 to 1.0 for eight in ten. It told them apart no better than one constant does. Hydrogenated silicon came out at a third of the measured value, and a bulk diamond-like carbon at under a tenth. Three carbon films read 0.8 to 1.5 at room temperature, and 0.4 to 0.9 at 100 K.", "cautions": ["Some of these results are doubtful; see the notes after them."], "at_300_k_w_per_m_k": 1.2, "along_x_y_and_z_at_300_k_w_per_m_k": [1.21, 1.22, 1.19], "by_temperature_w_per_m_k": {"100 K": 0.453, "150 K": 0.733, "200 K": 0.942, "250 K": 1.09, "300 K": 1.2, "400 K": 1.35, "500 K": 1.43, "600 K": 1.49}, "notes_on_the_results": {"cautions": ["In this cell, halving or doubling the Gaussian changes the value at 100 K by 21%."]}}, "dielectric_response": {"method": "Perturbation theory in r²SCAN+rVV10 by our DFT code, on a shifted 2×2×2 mesh, with the ions' part from the harmonic modes at Γ. One soft mode can dominate that part in a cell.", "known_error": "These weren't checked against measurements, and defect levels in a quenched cell's gap can inflate them. In 16 cells the electronic constant was a median 7% above that of a method in VASP, and the static one 11%.", "electronic_dielectric_constant": 7.54, "static_dielectric_constant": 10.5, "mean_born_charges_e": {"C": -0.8, "H": 0.0, "N": -2.86, "Si": 2.73}}, "run_times": ["r²SCAN+rVV10 relaxation, perturbation theory with a field and Allen–Feldman sums in our DFT code (115 atoms): 578 s on 16 vCPUs (AMD EPYC)."]}